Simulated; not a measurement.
{"formula": "C8H5ClN2O", "space_group": "P2_1/c", "property": "spin–orbit splittings at the band edges", "method": {"name": "r²SCAN with spin–orbit coupling", "program": "dft", "known_error": "In our tests on 11 semiconductors with no atom heavier than tellurium, r²SCAN's split-off energies were typically 5% under the measured ones (in Carrier and Wei, arXiv:cond-mat/0403409), while its gaps are usually too narrow, and its spin splittings have had only one test against measurement (Sakano et al., arXiv:1205.3005)."}, "notes": ["The bands, and so the gap, were made self-consistent with spin–orbit coupling, with no atom moved.", "The crystal has an inversion, which with time reversal keeps every level twofold, so no band's spins are split.", "Coordinates of k are in the reciprocal axes of the conventional cell.", "The remaining notes are on the crystal's structure and ground state.", "In a crystal of molecules, the gap in r²SCAN+rVV10 was typically 35 to 45% narrower than by G₀W₀ in our tests."], "values": {"r²SCAN_gap_without_the_coupling_eV": 2.5, "r²SCAN_gap_with_the_coupling_eV": 2.5, "valence_top_at": "near k = (0.36, 0.44, −0.17)", "conduction_bottom_at": "zone-boundary point k = (0.5, 0.5, 0)", "valence_spin_splitting_meV": 0, "valence_spin_splitting_coefficient_α_eV_Å": 0, "conduction_spin_splitting_meV": 0, "conduction_spin_splitting_coefficient_α_eV_Å": 0}, "structure": {"cell": {"a": 5.619, "b": 4.754, "c": 26.127, "beta": 91.9}, "sites": [["C", "4e", 0.0081, 0.1083, 0.3763], ["C", "4e", 0.0265, 0.2203, 0.5604], ["C", "4e", 0.043, 0.0631, 0.8064], ["C", "4e", 0.0831, 0.7327, 0.1688], ["C", "4e", 0.2015, 0.6409, 0.9637], ["C", "4e", 0.2305, 0.2011, 0.397], ["C", "4e", 0.2642, -0.0206, 0.8273], ["C", "4e", 0.3594, 0.0885, 0.8726], ["H", "4e", 0.0266, 0.468, 0.7286], ["H", "4e", 0.1231, 0.1118, 0.0417], ["H", "4e", 0.2545, 0.6619, 0.1839], ["H", "4e", 0.4729, 0.1449, 0.4591], ["H", "4e", 0.4698, 0.5167, 0.612], ["O", "4e", 0.2848, 0.7407, 0.5028], ["N", "4e", 0.1188, 0.1017, 0.6009], ["N", "4e", 0.3161, 0.0758, 0.4411], ["Cl", "4e", 0.4223, 0.7698, 0.294]], "relaxed_in": "r²SCAN+rVV10", "starting_structure": "a measured one from the Crystallography Open Database"}, "ground_state": {"method": "r²SCAN+rVV10", "program": "dft", "energy_above_hull_meV_per_atom": 277, "magnetic_order": "none"}, "notes_on_the_results": {"notes": ["Without the coupling, neither edge is a threefold level that lies clear of the other bands, so no split-off energy is given."]}, "run_times": {"this_property": ["r²SCAN single point, 2 runs (68 atoms): 14 s (18 k-points) and 28 s (60 k-points) on 16 vCPUs (Intel Xeon).", "r²SCAN single point with band energies, 3 runs (68 atoms, 18 k-points): from 12 s (bands at 54 k-points) to 46 s (bands at 39 k-points) on 16 vCPUs, summing to 74 s.", "r²SCAN+SOC single point with band energies (68 atoms, 18 k-points, with a search for the band edges over many further k-points): 55 s on 16 vCPUs (Intel Xeon).", "Together these used 46 vCPU-minutes."]}}